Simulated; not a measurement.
{"formula": "Zr3TiO8", "space_group": "I-42m", "property": "point defect", "of": {"defect": "Nb on Zr's site", "site": ["Zr", "4d", 0, 0.5, 0.25]}, "method": {"name": "HSE06 supercell at one k-point, with the atoms held where r²SCAN left them after a search in PBEsol, and corrected for its size", "program": "VASP 6.6.1, with our DFT code for the band gap and the permittivities, and pydefect 0.10.1 for the correction", "known_error": "Twenty donors' levels were 0.13 eV from measured ones on average, but the eight deeper than 0.1 eV were 0.3 off and the worst 1.2."}, "notes": ["Charges from +1 to −1 were calculated, in a supercell of 60 atoms whose images lie 9.5 Å apart. There, at one mean-value k-point, away from Γ, VASP relaxed nine defect structures with PBEsol, and then, with r²SCAN, the best at each charge that the defect held. A relaxation stops, often at its first step in the second functional, once it is predicted to gain under 4 meV more in the first or 8 meV in the second, and that gain is counted. One that runs out of steps may have up to 50 meV left. The size correction (after Kumagai and Oba) uses a static permittivity of 18 to 49 by axis. Of two sites it is on the one that is lowest at a charge of +1, by 0.33 eV in PBEsol. Its other charges were started only there, and on another site its levels may differ.", "Where Nb has a partly filled d or f shell, its levels are less sure, since its structures and spins are r²SCAN's, and a hybrid too can misplace such a shell.", "Only the nearest neighbours are listed, so longer bonds may be left out.", "In such a compound of Ti, HSE06's gap may be too wide as well as too narrow, and the levels' depths err with it.", "The remaining notes are on the crystal's structure and ground state.", "In a wide-gap oxide of Ti, V, Nb, Ta, Mo or W, the gap in r²SCAN is typically 0 to 15% below the measured edge of absorption, by our tests."], "caution": "Some of these results are doubtful; see the notes after them.", "values": {"host_band_gap_eV": 5.13, "stable_charges": [1, 0], "further_charges_may_be_stable": true, "transition_levels": [{"charges": "+1/0", "above_valence_band_eV": 3.83, "below_conduction_band_eV": 1.3}]}, "structure": {"cell": {"a": 5.041, "c": 10.462}, "sites": [["Zr", "2a", 0, 0, 0], ["Zr", "4d", 0, 0.5, 0.25], ["Ti", "2b", 0, 0, 0.5], ["O", "8i", 0.2073, 0.2073, 0.1572], ["O", "8i", 0.2222, 0.2222, 0.4085]], "relaxed_in": "r²SCAN", "starting_structure": "a calculated one from the Materials Project"}, "ground_state": {"method": "r²SCAN", "program": "our DFT code", "energy_above_hull_meV_per_atom": 22, "magnetic_order": "none"}, "notes_on_the_results": {"notes": ["VASP then ran HSE06 on three of the defect's structures and on the perfect cell, with the atoms held. Those are the states that were stable in r²SCAN or might become so, and the hybrid hasn't tested any other charge. The valence-band top is the perfect cell's highest level, moved by r²SCAN's step from its k-point to the true top, and the gap of 5.1 eV is HSE06's by our DFT code.", "The study in r²SCAN has these doubts. At a charge of −1, but for the move of the conduction-band bottom to HSE06's, electrons are bound hardly more deeply than in the perfect crystal, if at all, and may lie on the host. So that charge isn't counted. Whether a charge more negative than 0 is stable isn't known, since that turns on an energy that this method can't give. The hybrid ran only on its structures, so a level beside a charge of −1 isn't settled here either.", "As the Fermi level rises through the gap, the defect's charge goes from +1 to 0. (+1/0) lies 3.83 eV above the valence-band top and 1.30 eV below the conduction-band bottom. No negative state was found to be stable in the gap (though the crossing (0/−1) lies only 0.31 eV inside the conduction band).", "Counting from the valence-band top, the study from r²SCAN's energies, in the same gap, has (+1/0) at 3.94 eV; (0/−1) at 4.93 eV. Not all of that study's levels are settled.", "At a charge of +1, it has 8 O at 1.94 to 2.49 Å, where Zr had 8 O at 2.05 to 2.44 Å. At a charge of 0, with one unpaired electron and 91% of the atoms' spin on one Nb, it has 8 O at 2.01 to 2.52 Å, where Zr had 8 O at 2.05 to 2.44 Å."]}, "run_times": {"this_property": ["Our DFT code, r²SCAN single point (12 atoms, 75 k-points): 4 s on 4 vCPUs (AMD EPYC 9R45).", "Our DFT code, HSE06 single point with band energies (12 atoms, 75 k-points, bands at 6 k-points): 58 s on 16 vCPUs (AMD EPYC).", "Our DFT code, r²SCAN single point with band energies (12 atoms, 147 k-points, bands at 4 k-points): 7 s on 4 vCPUs (AMD EPYC).", "Our DFT code, r²SCAN DFPT Γ-point phonons, permittivity and Born charges with their ground state (12 atoms, 75 k-points, further k-points of its own for the field's response): 16 s on 16 vCPUs (Intel Xeon).", "pydefect, finite-size charge corrections, 11 runs: 2 to 4 s each on 4 vCPUs (AMD EPYC), summing to 29 s.", "Its runs, timed or not, include those on the perfect crystal, and the semilocal search for the defect's structures."]}}